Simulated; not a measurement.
{"formula": "KBr2F8", "space_group": "C2/m", "property": "refractive index and optical absorption", "method": {"name": "r²SCAN+rVV10 by independent particles, moved to HSE06's gap, without excitons, local fields, phonons or spin–orbit coupling", "program": "dft", "known_error": "We have no test on magnets, and in our tests on 54 other crystals with direct gaps over 1.2 eV, it missed the refractive index measured below the gap by 3% on average."}, "notes": ["The onsets share the error of HSE06's gap. We have no test on such magnets, and in our tests on 44 magnetic insulators of 3d metals HSE06 missed the measured gap by 0.7 eV on average.", "The remaining notes are on the crystal's structure and ground state.", "r²SCAN+rVV10 can choose the wrong magnetic order, or give one to a crystal that really has none."], "caution": "Some of these results are doubtful; see the notes after them.", "values": {"refractive_index_at_long_wavelengths": 2.15, "electronic_permittivity": 4.82, "refractive_index_at_589_nm": 2.3, "refractive_index_at_589_nm_by_polarisation": {"at 7° from c": 2.85, "along b": 1.86, "nearly perpendicular to the bc plane": 2.6}, "birefringence_at_long_wavelengths": 0.974, "birefringence_at_589_nm": 0.992, "abbe_number": null, "onset_of_direct_absorption_at_1_per_μm_eV": 1.35, "onset_above_band_gap_eV": 0.05, "onset_of_direct_absorption_at_10_per_μm_eV": 1.35, "direct_absorption_at_589_nm_per_μm": 30, "efficiency_of_an_ideal_solar_cell_0.5_μm_thick_by_direct_absorption_percent": 17.4}, "structure": {"cell": {"a": 8.178, "b": 8.044, "c": 6.475, "beta": 117.98}, "sites": [["K", "2a", 0, 0, 0], ["Br", "4i", 0.3965, 0, 0.7261], ["F", "4i", 0.1758, 0, 0.74], ["F", "4i", 0.3682, 0, 0.2586], ["F", "8j", 0.098, 0.2688, 0.2615]], "relaxed_in": "r²SCAN+rVV10", "starting_structure": "a calculated one from the Alexandria database"}, "ground_state": {"method": "r²SCAN+rVV10", "program": "dft", "energy_above_hull_meV_per_atom": 56, "magnetic_order": "antiferromagnetic"}, "notes_on_the_results": {"notes": ["Every transition is moved up by 0.84 eV, which makes the least direct gap 1.35 eV, as in HSE06. The band gap in HSE06 is 1.30 eV, and without phonons nothing is absorbed between the two.", "The transition across r²SCAN+rVV10's least direct gap is weak: its Kane energy 2|p|²/m is 0.29 eV, as a mean over polarisations. No transition at that point up to 3.0 eV higher has a mean Kane energy of 1 eV. But absorption is strong just above that gap, so the transition across the least direct gap doesn't describe the edge.", "Up to 8 eV, the mean ε₂, smoothed, has 5 peaks, of which the lowest in energy and the most prominent are 13 at 1.4 eV, 4.0 at 2.1 eV, 2.5 at 3.9 eV and 10 at 6.9 eV.", "Light of 589 nm lies above the direct gap, so the index there is the real part of a complex one, which we haven't tested and which can change fast with the wavelength. The mean index doesn't rise from 656 nm to 486, where it is 1.39 and 1.39, so it has no Abbe number.", "The mean indices, the absorption, its onsets and the efficiency are from n and k averaged over the three principal polarisations, whose permittivities are the eigenvalues of the complex tensor. The electronic permittivity is the mean of those eigenvalues in the static limit, and so needn't be the mean index squared. At 589 nm the three polarisations have indices of 1.55, 1.86 and 3.51, and coefficients 4πk/λ of 5.7, 0.07 and 83 per μm. The principal polarisations aren't all linear here, so their indices differ from those of linear ones, which give the birefringence. Where the polarisations differ much, a real film or powder can be far from their mean, depending on its grains' size and orientation. Strong transitions at lower photon energies push at least one polarisation's ε₁ near or below zero there. Local fields and those transitions' lifetimes would move and weaken that resonance, so the values at this wavelength are only rough.", "Sunlight (AM1.5G) offers 35.9 mA/cm² above the band gap of 1.30 eV, of which a film 500 nm thick on a mirror, with no reflection at its front, absorbs 19.2. With only the radiative loss of a perfect absorber with that gap, a film's efficiency would be 17.4%. That is as uncertain as the absorption near the edge.", "At photon energies where a polarisation has a negative ε₁ and an ε₂ under 0.05, it reflects light and hardly absorbs it, so its k counts as zero in the absorption, the onsets and the efficiency. That holds for a uniform film, and for these smeared lines, which have no far tails. Lines with tails could absorb much of that light, and so could a film of very fine grains, unless all three ε₁ are negative. Counting that k would raise the efficiency from 17.4 to 29.5%. Part of the solar current comes from photon energies at which a polarisation has a negative ε₁, and a flat face would reflect over 90% of its light. Leaving those k out would lower the efficiency from 17.4 to 14.0%.", "The shift exceeds the gap that it corrects, so the strength of the absorption near the edge is uncertain. Where that absorption is strong, the index is uncertain too, even at long wavelengths. In a magnet one shift for all transitions is crude, and those within an ion's own shell, which colour many such crystals, are missing. Local fields would lower the index and the absorption most for light polarised perpendicular to its layers. In our tests on four layered semiconductors, that index less the one within the layers was 0.2 to 0.6 too high, so a large birefringence may be half the real one, and a small one many times too small or of the wrong sign.", "The remaining notes are on the crystal's structure and ground state.", "Another structure of this formula, one from Alexandria in space group P-1, lies 5 meV per atom below the crystal.", "In r²SCAN+rVV10, a gap as narrow as this crystal's is often half the real one, or less."]}, "run_times": {"this_property": ["HSE06 single point with band energies (22 atoms, 30 k-points, bands at 7 k-points, spin-polarised): 4.4 min on 16 vCPUs (AMD EPYC).", "r²SCAN+rVV10 single point with independent-particle optics, 2 runs (22 atoms, 120 k-points, spin-polarised): 27 s (1 k-point for the optics, 30 empty bands) and 14 min (76 empty bands) on 16 vCPUs (AMD EPYC).", "Together these used 5.0 vCPU-hours."]}}